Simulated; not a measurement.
{"formula": "CaPu2F11", "space_group": "Ibam", "property": "Bader charges", "method": {"name": "r²SCAN+U (U = 1 eV on Pu), with Bader's analysis of the density", "program": "our DFT code", "known_error": "In our tests on over 100 crystals, our DFT code's and VASP's mean charges of an element differed by 0.01 e in the median, and by about 0.3 e at most, in perchlorates, where our DFT code's match a calculation with all the electrons."}, "notes": ["A Bader charge is not an oxidation state: in a salt it's usually smaller, and in an alloy it also counts how the atoms share the space.", "Our own script averages the atoms' charges, and gives any maximum of the density on a bond between two like atoms of a non-metal or metalloid to those atoms.", "Electrons between the atoms, as in an electride, count as an atom's unless the density has a maximum there.", "The values leave out spin–orbit coupling.", "The remaining notes are on the crystal's structure and ground state.", "r²SCAN+U can choose the wrong magnetic order, or give one to a crystal that really has none."], "caution": "The crystal's structure or ground state is in some doubt; see the notes after the results.", "structure": {"cell": {"a": 8.364, "b": 10.284, "c": 10.835}, "sites": [["Ca", "4a", 0, 0, 0.25], ["Pu", "8j", 0.1515, 0.3204, 0], ["F", "4d", 0.5, 0, 0], ["F", "8j", 0.1332, 0.7107, 0], ["F", "16k", 0.0895, 0.1827, 0.1373], ["F", "16k", 0.2266, 0.07, 0.365]], "relaxed_in": "r²SCAN+U (U = 1 eV on Pu)", "starting_structure": "a calculated one from the Alexandria database"}, "values": {"mean_charges_e": {"Ca": 1.74, "Pu": 2.92, "F": -0.69}, "mean_basin_volumes_Å3": {"Ca": 11.7, "Pu": 15.1, "F": 15.6}}, "ground_state": {"method": "r²SCAN+U", "program": "our DFT code", "energy_above_hull_meV_per_atom": 53, "magnetic_order": "ferromagnetic", "kind_of_order_is_decided_in_this_method": false}, "notes_on_the_results": {"notes": ["The basins leave out 8% of the cell, where the density is under 0.001 electrons per bohr³.", "The remaining notes are on the crystal's structure and ground state.", "The ground state's moments on plutonium are the spins alone, without the orbital moments that spin–orbit coupling brings. The real moments on plutonium, and their order, may be quite different, or they may vanish.", "The magnetic order is undecided, since the runs disagree on how the lowest states rank.", "The magnetic order is in doubt, since the runs that ranked the orders may have filled the orbitals differently.", "The ground state's Fermi level lies about 0.1 eV above a gap of about 0.4 eV, with 2 electrons between them for every 28 atoms, and about 0.2 eV below a gap of about 1.3 eV, with 2 holes between them for every 28 atoms.", "The crystal comes out as a metal with its U, which suits insulators: a U favours moments, and an order of charges or orbitals that would open a gap can be missed."]}, "run_times": {"this_property": ["Our DFT code, r²SCAN+U single point with Bader charges (28 atoms, 192 k-points, spin-polarised): 2.2 min on 16 vCPUs (Intel Xeon)."]}}